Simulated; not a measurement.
{"formula": "C14H13BN6ORuS", "space_group": "P-1", "property": "refractive index and optical absorption", "method": {"name": "r²SCAN+rVV10 by independent particles, moved to HSE06's gap, without excitons, local fields, phonons or spin–orbit coupling", "program": "dft", "known_error": "In our tests on three crystals of molecules or rare-gas atoms the refractive index was 6 to 9% too high, partly because their relaxed cells are denser than the measured ones."}, "notes": ["If this gap lies between the filled and the empty d levels of Ru, excitations within that shell can absorb light far below it.", "The onsets rest on HSE06's gap, which is too narrow in such crystals, and leave out excitons, which lower a real edge and so take back much of that error, or reverse it. In our two tests, that gap lay 0.3 and 0.4 eV above the measured edge of absorption.", "Coordinates of k are in the reciprocal axes of the conventional cell.", "The remaining notes are on the crystal's structure and ground state.", "In a crystal of molecules, the gap in r²SCAN+rVV10 was typically 35 to 45% narrower than by G₀W₀ in our tests."], "values": {"refractive_index_at_long_wavelengths": 1.84, "electronic_permittivity": 3.39, "refractive_index_at_589_nm": 1.89, "refractive_index_at_589_nm_by_polarisation": {"at 15° from b": 1.76, "at 44° from a": 1.9, "at 37° from c": 2.01}, "birefringence_at_long_wavelengths": 0.224, "birefringence_at_589_nm": 0.249, "abbe_number": 20, "onset_of_direct_absorption_at_1_per_μm_eV": 3.66, "onset_above_band_gap_eV": 0.03, "onset_of_direct_absorption_at_10_per_μm_eV": 3.66, "direct_absorption_at_589_nm_per_μm": 0, "efficiency_of_an_ideal_solar_cell_0.5_μm_thick_by_direct_absorption_percent": 0.5}, "structure": {"cell": {"a": 8.823, "b": 9.555, "c": 10.069, "alpha": 74.07, "beta": 77.86, "gamma": 78.75}, "sites": [["Ru", "2i", 0.1658, 0.3078, 0.0909], ["B", "2i", 0.3675, 0.1031, 0.3216], ["C", "2i", 0.0212, 0.0165, 0.2384], ["C", "2i", 0.0502, 0.8879, 0.3423], ["C", "2i", 0.0683, 0.6278, 0.8531], ["C", "2i", 0.1382, 0.2667, 0.9321], ["C", "2i", 0.154, 0.656, 0.7209], ["C", "2i", 0.1609, 0.4671, 0.3361], ["C", "2i", 0.1842, 0.9024, 0.3853], ["C", "2i", 0.2173, 0.4357, 0.4625], ["C", "2i", 0.3032, 0.2964, 0.474], ["C", "2i", 0.3205, 0.6161, 0.7117], ["C", "2i", 0.3405, 0.8802, 1.0046], ["C", "2i", 0.3674, 0.5553, 0.8376], ["C", "2i", 0.3799, 0.9274, 0.8608], ["C", "2i", 0.4754, 0.7904, 0.0471], ["O", "2i", 0.1253, 0.2415, 0.829], ["N", "2i", 0.1309, 0.1018, 0.2203], ["N", "2i", 0.2096, 0.3541, 0.276], ["N", "2i", 0.2305, 0.0312, 0.3108], ["N", "2i", 0.2976, 0.2499, 0.3608], ["N", "2i", 0.4119, 0.2173, 0.0636], ["N", "2i", 0.4716, 0.1325, 0.1776], ["H", "2i", 0.017, 0.2021, 0.62], ["H", "2i", 0.0705, 0.9475, 0.8245], ["H", "2i", 0.0875, 0.5632, 0.2864], ["H", "2i", 0.0973, 0.7082, 0.6306], ["H", "2i", 0.1963, 0.5025, 0.5367], ["H", "2i", 0.2499, 0.8322, 0.4637], ["H", "2i", 0.2304, 0.9058, 0.0695], ["H", "2i", 0.3145, 0.9997, 0.783], ["H", "2i", 0.3667, 0.2269, 0.5546], ["H", "2i", 0.4028, 0.6332, 0.6143], ["H", "2i", 0.4402, 0.0236, 0.4086], ["H", "2i", 0.4845, 0.5193, 0.8615], ["H", "2i", 0.497, 0.7314, 0.1508], ["S", "2i", 0.2041, 0.5513, 0.9692]], "relaxed_in": "r²SCAN+rVV10", "starting_structure": "a measured one from the Crystallography Open Database"}, "ground_state": {"method": "r²SCAN+rVV10", "program": "dft", "energy_above_hull_meV_per_atom": 294, "magnetic_order": "none"}, "notes_on_the_results": {"notes": ["Every transition is moved up by 0.97 eV, which makes the least direct gap 3.66 eV, as in HSE06. The band gap in HSE06 is 3.63 eV, and without phonons nothing is absorbed between the two.", "The transition across r²SCAN+rVV10's least direct gap, at a point near k = (0.4, 0.44, 0.66), is weak: its Kane energy 2|p|²/m is 0.41 eV, as a mean over polarisations. The first transition at that point whose mean Kane energy is 1 eV or more lies 1.51 eV higher. But absorption is strong just above that gap, so the transition across the least direct gap doesn't describe the edge.", "Some polarisation reaches 1 per μm at 3.66 eV, and at 4.52 eV all of them do, a spread of 0.86 eV. The first polarisation lies at 23° from a and the last at 51° from b, 31° apart. In between, the strongest absorption falls back to 0.05 per μm, at 4.18 eV.", "Up to 11 eV, the mean ε₂, smoothed by 0.1 eV, has 5 peaks, of which the lowest in energy and the most prominent are 0.91 at 4.0 eV, 2.0 at 5.2 eV, 4.4 at 6.2 eV and 3.2 at 7.8 eV."]}, "run_times": {"this_property": ["HSE06 single point with band energies (74 atoms, 12 k-points, bands at 8 k-points): 53 s on 32 vCPUs (Intel Xeon).", "r²SCAN+rVV10 single point with independent-particle optics (74 atoms, 24 k-points, 326 bands, k·p interpolation between the k-points): 1.7 min on 16 vCPUs (Intel Xeon).", "r²SCAN+rVV10 single point with independent-particle optics (74 atoms, 24 k-points, 1 k-point for the optics, 116 empty bands): 62 s on 16 vCPUs (Intel Xeon).", "Together these used 72 vCPU-minutes."]}}